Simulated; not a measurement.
{"formula": "FrU(PO4)2", "space_group": "P-3m1", "property": "phonon spectrum", "method": {"name": "harmonic phonons by finite displacements in r²SCAN+U", "program": "Our DFT code for the forces and phonopy 4.13 for the interpolation, with our own scripts for the force constants and sums", "known_error": "In our tests of r²SCAN, 11 of 136 crystals with a measured structure had an imaginary mode, and in 7 crystals whose lowest mode was at 20i to 73i cm⁻¹, VASP's lay within 9 cm⁻¹ of it."}, "notes": ["The force constants are from frozen waves at 4 distinct wavevectors, on a superlattice that is at least 10 Å across.", "The LO–TO splitting is from Born charges and ε∞ found by perturbation theory in our DFT code with PBEsol+U, on the crystal as relaxed in PBEsol+U, with a U of 4 eV on uranium, so the longitudinal modes and the highest frequency are less sure than the rest.", "The zone's boundary is listed only where a wave doubles the cell.", "The dispersion's lines are in the reciprocal axes of the conventional cell, and run from Γ up to the wave that doubles the primitive cell. A point with * is interpolated, which is least sure for the lowest branches, and can make a real mode imaginary. At ζ = 0 the longitudinal modes have their shift for that direction.", "A negative frequency is an imaginary one.", "The vibrations are calculated without spin–orbit coupling, which can shift them with such heavy atoms.", "The remaining notes are on the crystal's structure and ground state.", "Nearly all the compounds of Fr from which the hull is built are copies of like elements' compounds, so a missing competing phase is likelier than usual.", "The ground state's moments on uranium are the spins alone, without the orbital moments that spin–orbit coupling brings. The real moments on uranium, and their order, may be quite different, or they may vanish.", "In our tests on UO₂, CeO₂ and CeF₃, the gap in r²SCAN+U was about 1 to 3 eV too narrow (against the measured gaps in Chen and Kaltsoyannis, J. Phys. Chem. C 126, 11426, 2022; Lukens et al., Chemical Science, 2023; and Itoh et al., Journal of Luminescence, 2009).", "With spin–orbit coupling a gap in r²SCAN+U is usually too narrow, so it needn't be nearer the real one than the gap without.", "r²SCAN+U can choose the wrong magnetic order, or give one to a crystal that really has none."], "caution": "Some of these results are doubtful; see the notes after them.", "structure": {"cell": {"a": 5.486, "c": 8.988}, "sites": [["Fr", "1a", 0, 0, 0], ["U", "1b", 0, 0, 0.5], ["P", "2d", "1/3", "2/3", 0.2919], ["O", "2d", "1/3", "2/3", 0.1274], ["O", "6i", 0.182, 0.818, 0.3598]], "relaxed_in": "r²SCAN+U (U = 1 eV on uranium)", "starting_structure": "a guess, made by putting other elements into another crystal's structure, with its cell estimated from like compounds, by learned potentials and a fit to DFT's volumes"}, "values": {"has_imaginary_modes": true, "most_imaginary_frequency_cm-1": -63, "most_imaginary_at": "Γ", "highest_frequency_cm-1": 1265, "optical_frequencies_at_gamma_cm-1": [-63, -26, -26, 35, 35, 51, 114, 124, 124, 177, 177, 224, 224, 247, 281, 359, 359, 387, 387, 490, 516, 576, 576, 580, 580, 835, 835, 867, 867, 999, 1039, 1214, 1265], "frequencies_at_zone_boundary_cm-1": {"A": [-63, -35, -35, 25, 25, 29, 29, 33, 50, 114, 129, 129, 171, 171, 227, 227, 248, 305, 359, 359, 387, 387, 502, 516, 576, 576, 580, 580, 835, 835, 867, 867, 1023, 1039, 1264, 1264], "M": [-41, 29, 33, 38, 41, 53, 98, 117, 146, 146, 157, 173, 192, 194, 213, 215, 240, 256, 343, 369, 370, 380, 494, 502, 575, 586, 593, 596, 839, 869, 885, 992, 1001, 1113, 1222, 1223], "L": [-39, 31, 40, 41, 45, 51, 100, 115, 145, 146, 159, 167, 190, 194, 214, 218, 235, 254, 343, 369, 375, 378, 493, 502, 575, 587, 591, 598, 839, 869, 887, 991, 1000, 1106, 1221, 1224]}, "dispersion_cm-1": {"(ζ, 0, 0)": {"ζ = 0": [-63, -26, -26, 0, 0, 0, 35, 37, 51, 114, 124, 126, 177, 177, 224, 247, 281, 289, 359, 362, 387, 387, 490, 516, 577, 577, 580, 583, 835, 835, 867, 999, 1039, 1051, 1214, 1265], "ζ = 1/4*": [-50, 27, 28, 35, 46, 52, 76, 80, 86, 126, 146, 148, 173, 188, 226, 232, 252, 281, 351, 366, 379, 383, 488, 510, 569, 582, 589, 595, 836, 864, 869, 996, 1009, 1092, 1215, 1247], "ζ = 1/2": [-41, 29, 33, 38, 41, 53, 98, 117, 146, 146, 157, 173, 192, 194, 213, 215, 240, 256, 343, 369, 370, 380, 494, 502, 575, 586, 593, 596, 839, 869, 885, 992, 1001, 1113, 1222, 1223]}, "(ζ, ζ, 0)": {"ζ = 0": [-63, -26, -26, 0, 0, 0, 35, 37, 51, 114, 124, 126, 177, 177, 224, 247, 281, 289, 359, 362, 387, 387, 490, 516, 577, 577, 580, 583, 835, 835, 867, 999, 1039, 1051, 1214, 1265], "ζ = 1/3*": [27, 36, 36, 39, 87, 87, 115, 115, 119, 159, 163, 163, 191, 191, 208, 226, 242, 242, 349, 363, 363, 382, 496, 496, 573, 575, 602, 602, 870, 870, 874, 995, 995, 1107, 1220, 1220], "ζ = 1/2": [-41, 29, 33, 38, 41, 53, 98, 117, 146, 146, 157, 173, 192, 194, 213, 215, 240, 256, 343, 369, 370, 380, 494, 502, 575, 586, 593, 596, 839, 869, 885, 992, 1001, 1113, 1222, 1223]}, "(0, 0, ζ)": {"ζ = 0": [-63, -26, -26, 0, 0, 0, 35, 35, 63, 114, 124, 124, 177, 177, 224, 224, 247, 305, 359, 359, 387, 387, 502, 516, 577, 577, 580, 580, 835, 835, 867, 867, 1023, 1039, 1261, 1265], "ζ = 1/4*": [-63, -31, -31, 17, 17, 20, 33, 33, 58, 114, 127, 127, 174, 174, 226, 226, 248, 305, 359, 359, 387, 387, 502, 516, 576, 576, 580, 580, 835, 835, 867, 867, 1023, 1039, 1262, 1265], "ζ = 1/2": [-63, -35, -35, 25, 25, 29, 29, 33, 50, 114, 129, 129, 171, 171, 227, 227, 248, 305, 359, 359, 387, 387, 502, 516, 576, 576, 580, 580, 835, 835, 867, 867, 1023, 1039, 1264, 1264]}}, "density_of_states": {"bin_width_cm-1": 100, "percent_of_modes": [20, 17, 11, 11, 3, 12, 2, 0, 8, 4, 3, 1, 6], "percent_imaginary": 1.9}, "mean_frequency_cm-1": null, "zero_point_energy_meV_per_atom": null, "vibrational_entropy_J_per_K_mol_atoms": null, "isochoric_heat_capacity_J_per_K_mol_atoms": null}, "ground_state": {"method": "r²SCAN+U", "program": "our DFT code", "energy_above_hull_meV_per_atom": 0, "magnetic_order": "ferromagnetic", "kind_of_order_is_decided_in_this_method": false}, "notes_on_the_results": {"notes": ["There are imaginary modes at 4 of the 4 wavevectors that were calculated. The lowest calculated mode is 63i cm⁻¹ at Γ. It has 100% of its kinetic energy on O, and moves the atoms mostly perpendicular to c. O moves furthest. So the crystal would distort at 0 K, unless zero-point motion prevents it. Heat can make such a structure stable, which harmonic phonons can't show.", "The optical frequencies at Γ are without the shift of the longitudinal modes, which takes none above the highest.", "The sums over the modes don't count as values, since they need every mode to be real. With every imaginary mode, which is 1.9% of all, taken as a real one of the same size, the sums over the zone give a mean frequency of 423 cm⁻¹, a zero-point energy of 78.7 meV per atom, and at 298 K an entropy of 24.9 and a heat capacity of 17.5 J/(K·mol of atoms). The lowest gap in the spectrum runs from 305 to 343 cm⁻¹.", "The forces are those of its calculated ferromagnetic order at 0 K.", "The remaining notes are on the crystal's structure and ground state.", "The magnetic order is undecided, since the lowest states are too close to rank with confidence.", "The gap depends on the order: in r²SCAN+U and on the same k-points, another state, with opposed spins and no net moment, has a gap that is 0.06 eV wider."]}, "run_times": {"this_property": ["Our DFT code, r²SCAN+U single point (12 atoms, 72 k-points, spin-polarised): 46 s on 4 vCPUs (Intel Xeon).", "Our DFT code, r²SCAN+U single point, 41 runs (spin-polarised): from 35 s (12 atoms, 72 k-points) to 3.6 min (24 atoms, 36 k-points) on 16 vCPUs, summing to 66 min.", "Our DFT code, PBEsol+U single point, 5 runs (12 atoms, spin-polarised): from 6 s (36 k-points, light settings) to 25 s (240 k-points) on 4 vCPUs (Intel Xeon), summing to 69 s.", "Our DFT code, PBEsol+U search for the lowest filling of the orbitals, 2 runs (12 atoms, 18 k-points, spin-polarised, light settings): 5 to 41 s each on 4 vCPUs (Intel Xeon).", "Our DFT code, PBEsol+U relaxation (12 atoms, 75 k-points, spin-polarised, 6 steps): 46 s on 4 vCPUs (Intel Xeon).", "Our DFT code, PBEsol+U single point with band energies (12 atoms, 240 k-points, bands at 40 k-points, spin-polarised): 14 s on 16 vCPUs (Intel Xeon).", "Our DFT code, PBEsol+U single point with band energies (12 atoms, 240 k-points, bands at 21 k-points, spin-polarised): 30 s on 4 vCPUs (Intel Xeon).", "Our DFT code, PBEsol+U DFPT permittivity and Born charges with their ground state (12 atoms, 75 k-points, 144-point k-mesh for the field's response in a reduced basis, 600-point k-mesh for the sum of the electric susceptibility, spin-polarised): 2.4 min on 16 vCPUs (Intel Xeon).", "phonopy, phonon spectrum and thermal properties from given force constants (12 atoms): 4 s on 4 vCPUs (AMD EPYC).", "phonopy, phonon density of states from given force constants (12 atoms): 2 s on 4 vCPUs (AMD EPYC).", "phonopy, phonon dispersion from given force constants (12 atoms): 2 s on 4 vCPUs (AMD EPYC).", "Together these used 19 vCPU-hours."]}}